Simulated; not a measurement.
{"formula": "GeOF2", "space_group": "Pnna", "property": "effective masses", "method": {"name": "r²SCAN+rVV10 without spin–orbit coupling or phonons, as the bare bands' conductivity masses, averaged over each edge's carriers at 300 K", "program": "The DFT code and BoltzTraP2 26.3.1", "known_error": "We have no test on bands as narrow as its holes', whose masses depend strongly on the functional, and whose real carriers often hop as small polarons, while in our tests the electrons' masses of 12 semiconductors were 8% off HSE06's."}, "notes": ["A carrier's mass is the harmonic mean over directions.", "The distance to the next band is the least at one k-point, among the states within 0.1 eV of the edge.", "Values are capped at 50 mₑ. A heavier mass is only rough, and the interpolation's noise can make it far too light.", "The remaining notes are on the crystal's structure and ground state.", "The gap of a halide in r²SCAN+rVV10 is typically 25 to 35% too narrow, by our tests."], "caution": "The crystal's structure or ground state is in some doubt; see the notes after the results.", "values": {"electron_mass_mₑ": 0.62, "electron_masses_by_direction_mₑ": {"along b": 0.58, "along a": 0.64, "along c": 0.66}, "electron_density_of_states_mass_mₑ": 0.62, "effective_density_of_conduction_states_at_300_K_per_cm3": 1.2e+19, "conduction_bottom_at": "Γ", "distance_to_the_next_conduction_band_eV": 0.61, "hole_mass_mₑ": 9.7, "hole_masses_by_direction_mₑ": {"along b": 4.7, "along a": 11, "along c": "over 50"}, "hole_density_of_states_mass_mₑ": 18, "effective_density_of_valence_states_at_300_K_per_cm3": 1.9e+21, "valence_top_at": "Γ", "distance_to_the_next_valence_band_eV": 0.0}, "structure": {"cell": {"a": 4.256, "b": 4.55, "c": 11.732}, "sites": [["Ge", "4c", 0.25, 0, 0.1655], ["O", "4d", 0.0433, 0.25, 0.25], ["F", "8e", -0.0048, 0.6994, 0.4148]], "relaxed_in": "r²SCAN+rVV10", "starting_structure": "a calculated one from the Alexandria database"}, "ground_state": {"method": "r²SCAN+rVV10", "program": "dft", "energy_above_hull_meV_per_atom": 91, "magnetic_order": "none"}, "notes_on_the_results": {"notes": ["Holes, whose edge lies at Γ: 4.70 mₑ along b, 10.7 along a and 270 along c, with a harmonic mean of 9.68. Their density-of-states mass, with all bands and valleys, is 17.8 mₑ. At the edge's own wavevector, the next band lies 0.03 eV lower. Among the states within 0.1 eV of the edge, that vertical distance falls to zero.", "The remaining notes are on the crystal's structure and ground state.", "Another structure of this formula, one from our own calculations in space group P2_1/c, whose strongest bonds, judged by their lengths, form layers, lies 82 meV per atom below the crystal."]}, "run_times": {"this_property": ["r²SCAN+rVV10 single point with band energies, 6 runs (16 atoms, 36 k-points): from 7 s (bands at 54 k-points) to 16 s (bands at 320 k-points) on 16 vCPUs (AMD EPYC), summing to 72 s.", "BoltzTraP2, band interpolation and Boltzmann transport (16 atoms, 6 bands, 655 irreducible k-points): 33 s on 4 vCPUs (AMD EPYC).", "Together these used 21 vCPU-minutes."]}}